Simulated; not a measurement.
{"formula": "AgVO2(SeO3)", "space_group": "Pbcm", "property": "elastic stiffness", "method": {"name": "r²SCAN, from the stresses under small strains with the atoms relaxed, at 0 K", "program": "dft", "known_error": "In our tests of r²SCAN on semiconductors and insulators without moments, the bulk modulus was typically 6% from the measured one (167 crystals), and the shear modulus 4%, mostly too high (57)."}, "notes": ["The remaining notes are on the crystal's structure and ground state.", "r²SCAN puts Cu's and Ag's filled d levels too high, so such a compound's gap is typically 0.8 to 1.5 eV too narrow, and can close."], "caution": "Some of these results are doubtful; see the notes after them.", "values": {"bulk_modulus_GPa": null, "shear_modulus_GPa": null, "young_modulus_GPa": null, "poisson_ratio": null, "elastically_stable": null, "elastic_constants_GPa": null, "density_g_per_cm3": 4.83}, "structure": {"cell": {"a": 4.145, "b": 20.187, "c": 5.22}, "sites": [["Ag", "4d", 0.1274, 0.0171, 0.25], ["V", "4d", 0.0517, 0.6927, 0.25], ["Se", "4d", 0.3077, 0.3791, 0.25], ["O", "4c", 0.0403, 0.25, 0], ["O", "4d", 0.3882, 0.4607, 0.25], ["O", "4d", 0.4358, 0.6876, 0.25], ["O", "8e", 0.0384, 0.1196, 0.0046]], "relaxed_in": "r²SCAN", "starting_structure": "a calculated one from the Materials Project"}, "ground_state": {"method": "r²SCAN", "program": "dft", "energy_above_hull_meV_per_atom": 0, "magnetic_order": "none"}, "notes_on_the_results": {"notes": ["A strain of about 1% moves atoms by up to 0.20 Å, too far for the stresses to be taken as linear in it, so there are no reliable elastic constants. The crystal is very soft along that motion, or unstable. Atoms of the site O1, counting that element's sites in the structure's order, move furthest, one of them roughly along [10−2], under the strain ε₂ = −1%, ε₅ = +1.5% (x along a and y in the plane of a and b).", "A linear fit to the stresses all the same gives, in GPa, C₁₁ = 42.8, C₁₂ = 44.1, C₁₃ = 37.5, C₂₂ = 93.6, C₂₃ = 29.5, C₃₃ = 190, C₄₄ = 39.2, C₅₅ = 13.2, C₆₆ = 17.4 (atoms relaxed under strains of about 1%, x along a and y in the plane of a and b). Hill's mean of those gives a bulk modulus of 51.8 GPa and a shear modulus of 22.4 GPa. These numbers may be far off, and don't count as results."]}, "run_times": {"this_property": ["r²SCAN relaxation in a fixed cell for the elastic constants, 6 runs (32 atoms, 140 k-points): from 80 s (6 steps) to 3.5 min (11 steps) on 16 vCPUs (AMD EPYC), summing to 12 min."]}}